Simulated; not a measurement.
{"formula": "ZnCo2O4", "space_group": "Fd-3m", "property": "the band gap as a Kohn–Sham gap plus an explicit derivative discontinuity", "method": {"name": "the GLLB-SC potential, starting from the crystal as relaxed in r²SCAN+U (U = 2.3 eV on Co)", "program": "GPAW 26.7.0", "run_in": "GLLB-SC", "in_general": "Kuisma and colleagues' potential (2010) models exact exchange, and jumps when an electron is added. It runs self-consistently on the ground state's structure, in any antiferromagnetic order, without spin–orbit coupling. Against measured gaps (Tran and Blaha's list, 2017), at measured cells, ours err by 0.35 eV without bias for 29 common s–p semiconductors. They average 0.8 eV too high for 19 wide-gap insulators, and 0.9 too low for four copper(I) compounds. GPAW gives the levels and the discontinuity, and our own scripts find the band edges. Any check in JDFTx uses pseudopotentials from an atomic solver of our own, since it can't read GPAW's files."}, "values": {"band_gap_in_GLLB-SC_in_eV": 2.21, "excess_of_the_least_direct_gap_over_the_band_gap_in_GLLB-SC_in_eV": 0.01}, "structure": {"origin_choice": 2, "cell": {"a": 8.068}, "sites": [["Zn", "8a", 0.125, 0.125, 0.125], ["Co", "16d", 0.5, 0.5, 0.5], ["O", "32e", 0.2638, 0.2638, 0.2638]], "relaxed_in": "r²SCAN+U (U = 2.3 eV on Co)", "starting_structure": "a calculated one from the Materials Project"}, "notes_on_the_results": {"notes": ["Band gap in GLLB-SC, by GPAW, on the structure that r²SCAN+U gave: 2.21 eV, indirect, from a point near k = (1, 0.17, 0.17) to a point near k = (0.89, 0, 0). At their nearest, the two edges' k-points lie 0.20 Å⁻¹ apart. The least direct gap is 2.22 eV, at a point near k = (0.89, 0, 0). Here k is in the reciprocal axes of the conventional cell.", "The Kohn–Sham levels lie 1.68 eV apart, and the derivative discontinuity raises the empty ones by 0.52 eV.", "Band gap in r²SCAN+U itself, by our DFT code in the ground state: 2.62 eV, indirect, from a point near k = (0.68, 0.68, 0) to a point near k = (0.89, 0, 0)."]}, "run_times": {"this_calculation": ["GPAW, GLLB-SC ground state and band-edge search (14 atoms, 4×4×4 k-mesh): 2.3 min on 16 vCPUs (AMD EPYC)."]}}